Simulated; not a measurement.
{"formula": "PrRuO3", "space_group": "Pnma", "property": "electric field gradients and quadrupole couplings", "method": {"name": "r²SCAN", "program": "our DFT code", "known_error": "In our tests on 74 crystals, none a known magnet or with a U, 83 quadrupole couplings lay typically 10% from the measured ones, but small ones can be far off, and in four salts with nearly degenerate d orbitals Fe's Mössbauer splittings were mostly 1.6 to 3 times too large."}, "notes": ["The gradients are for atoms at rest. Vzz is the tensor's principal value of largest size. A coupling is the size of eQVzz/h, for the isotope's tabulated quadrupole moment Q (Stone, IAEA, INDC(NDS)-0833, 2021). A site's number counts its element's sites in the structure's order.", "The gradients are those of the magnetic state, whose order, uneven filling of the orbitals or slight distortion can give a site a gradient or an asymmetry that the structure's symmetry forbids. Where it makes a site's atoms differ, the largest is given. An NQR line leaves out the hyperfine field of that order, which would split it.", "Any hyperfine field from the 4f moments of Pr is left out.", "The remaining notes are on the crystal's structure and ground state.", "Pr is calculated as trivalent, with its 4f electrons held in the core, so their moment and levels are left out. Its PAW file is pslibrary's, regenerated with an added f projector that was set by agreement with VASP.", "Pr's filled 4f level can really lie above the anions' bands, and narrow the gap greatly.", "r²SCAN can choose the wrong magnetic order, or give one to a crystal that really has none."], "caution": "The crystal's structure or ground state is in some doubt; see the notes after the results.", "structure": {"cell": {"a": 6.017, "b": 7.743, "c": 5.332}, "sites": [["Pr", "4c", 0.0731, 0.25, 0.4723], ["Ru", "4a", 0, 0, 0], ["O", "4c", 0.4589, 0.25, 0.6011], ["O", "8d", 0.1953, 0.5472, 0.688]], "relaxed_in": "r²SCAN", "starting_structure": "a calculated one from the Materials Project"}, "values": {"sites": {"Pr": {"Vzz_1e21_V_per_m2": null}, "Ru": {"Vzz_1e21_V_per_m2": -12.4, "asymmetry": 0.59, "isotope": "101Ru", "quadrupole_coupling_size_MHz": 138, "highest_NQR_line_MHz": 39.2}, "O1": {"Vzz_1e21_V_per_m2": 7.13, "asymmetry": 0.46, "Vzz_axis": "along b", "isotope": "17O", "quadrupole_coupling_size_MHz": 4.42, "highest_NQR_line_MHz": 1.28}, "O2": {"Vzz_1e21_V_per_m2": 8.75, "asymmetry": 0.25, "Vzz_axis": "at 17° to its shortest bond (to Ru)", "isotope": "17O", "quadrupole_coupling_size_MHz": 5.42, "highest_NQR_line_MHz": 1.6}}}, "ground_state": {"method": "r²SCAN", "program": "our DFT code", "energy_above_hull_meV_per_atom": 49, "magnetic_order_without_4f_moments": "antiferromagnetic"}, "notes_on_the_results": {"notes": ["In 10²¹ V/m², Vzz comes out as −8.7 (asymmetry 0.61) at Pr. That isn't given as a value, since the 4f electrons are frozen as a round shell, which leaves out their own gradient.", "By Löwdin's projections, O1's p orbital along the axis of Vzz holds 1.55 electrons, and the two across it 1.70 each on average; O2's p orbital along the axis of Vzz holds 1.53 electrons, and the two across it 1.72 each on average. These counts move charge from anions to cations, so they compare only between sites with like neighbours, and to about 0.03 electron. In our tests an imbalance of under 0.2 electron followed the gradient poorly.", "The remaining notes are on the crystal's structure and ground state.", "Against the structure on which the magnetic orders were first compared, the lowest one's relaxation shifts atoms by up to 0.06 Å.", "Without a U, the gap in r²SCAN of a compound with moments on an open d shell can be several times too narrow.", "The ground state leaves out spin–orbit coupling, which is strong on Ru, and can change or remove the moments, and with them the order and any gap."]}, "run_times": {"this_property": ["Our DFT code, r²SCAN single point with electric field gradients (20 atoms, 192 k-points, spin-polarised): 63 s on 16 vCPUs (AMD EPYC).", "Our DFT code, r²SCAN single point (20 atoms, 192 k-points, spin-polarised): 48 s on 16 vCPUs (AMD EPYC).", "Together these used 30 vCPU-minutes."]}}